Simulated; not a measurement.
{"formula": "Ba2CuTeO6", "space_group": "P-1", "property": "relaxed structure and ground state", "method": {"name": "PBE0", "program": "dft", "in_general": "The crystal is relaxed with density functional theory in a plane-wave PAW code, using PBE0, a hybrid functional with a quarter of exact exchange, with spin. DFT starts from a learned potential's guess (PET-MAD or PET-OMat) where that lies near the starting structure, and from the starting structure too where the guess goes far. A few collinear magnetic orders are tried wherever a moment survives, and the relaxation keeps the starting symmetry unless such an order lowers it. All this is at 0 K, for perfectly ordered crystals, without zero-point energy, spin–orbit coupling, a Hubbard U or long-range dispersion forces. Here r²SCAN relaxes each crystal first and searches its magnetic orders. PBE0 then relaxes it again on a coarser k-mesh, and its energy is corrected to the usual mesh by the change that r²SCAN shows between the two. In HSE06, where we tested it, that leaves an error of about 2 meV per atom in an insulator, and up to 20 in a metal. Where both functionals give a crystal no moments and a gap of over 0.15 eV, and r²SCAN shows that the coarser mesh displaces its structure, that is corrected in the same way."}, "values": {"volume_Å3_per_atom": 14.22, "density_g_per_cm3": 6.56, "formation_energy_eV_per_atom": -1.877, "band_gap_eV": 4.3, "least_direct_gap_eV": 4.39, "magnetic_order": "antiferromagnetic", "net_spin_moment_μB_per_formula_unit": 0.0, "largest_atomic_spin_moment_μB": 0.74}, "structure": {"cell": {"a": 5.711, "b": 5.896, "c": 10.112, "alpha": 73.99, "beta": 88.27, "gamma": 61.14}, "sites": [["Ba", "2i", 0.1292, 0.7387, 0.3803], ["Ba", "2i", 0.2918, 0.438, 0.8498], ["Cu", "2i", 0.3967, 0.1822, 0.2144], ["Te", "1a", 0, 0, 0], ["Te", "1f", 0.5, 0, 0.5], ["O", "2i", 0.1424, 0.6498, 0.1308], ["O", "2i", 0.1563, 0.1042, 0.123], ["O", "2i", 0.1696, 0.1942, 0.3771], ["O", "2i", 0.3339, 0.8672, 0.9166], ["O", "2i", 0.3709, 0.2738, 0.5929], ["O", "2i", 0.3799, 0.799, 0.6427]], "relaxed_in": "PBE0", "starting_structure": "a calculated one from the Open Quantum Materials Database", "before_relaxation": {"space_group": "C2/m", "cell": {"a": 10.242, "b": 5.714, "c": 10.159, "beta": 108.12}, "sites": [["Ba", "4i", 0.1287, 0, 0.3735], ["Ba", "4i", 0.2848, 0, 0.8555], ["Cu", "4i", 0.4066, 0, 0.2169], ["Te", "2a", 0, 0, 0], ["Te", "2d", 0, 0.5, 0.5], ["O", "4i", 0.1859, 0, 0.1251], ["O", "4i", 0.3626, 0, 0.5949], ["O", "8j", 0.0502, 0.2431, 0.8876], ["O", "8j", 0.1046, 0.2678, 0.6326]]}}, "notes_on_the_results": {"notes": ["Relaxed Ba₂CuTeO₆: space group P-1, 20 atoms in the primitive cell, 14.22 Å³ per atom, 6.56 g/cm³", "The crystal began in space group C2/m with 20 atoms in the primitive cell, and lost some of that symmetry.", "Neighbours: Ba1 has 11 O at 2.70 to 3.23 Å [1 more O at 3.48 Å]. Ba2 has 12 O at 2.76 to 3.34 Å [distorted BaO₁₂ cuboctahedron]. Cu has 6 O (4 at 1.97 to 2.06 and 2 at 2.31 to 2.57 Å) [CuO₆ octahedron, uneven bonds, angles 70 to 102°]. Te1 and Te2 have 6 O at 1.90 to 1.95 Å [TeO₆ octahedron, angles 85 to 95°]. O1 has 1 Te at 1.90 Å, 1 Cu at 2.31 Å (Te–O–Cu 157°) and 4 Ba at 2.71 to 3.34 Å. O2, O3 and O6 have 1 Te at 1.92 to 1.93 Å, 1 Cu at 1.97 to 2.06 Å (Te–O–Cu 88 to 164°) and 4 Ba at 2.76 to 3.23 Å. O4 has 1 Te at 1.95 Å, 1 Cu at 1.97 Å (Te–O–Cu 164°) and 3 Ba (1 at 2.76, 1 at 2.91 and 1 at 3.13 Å). O5 has 1 Te at 1.92 Å, 1 Cu at 2.57 Å and 4 Ba at 2.70 to 2.96 Å. The shortest Cu–Te distance is 2.76 Å, Ba–Cu 3.40 Å, Ba–Te 3.49 Å and Ba–Ba 3.87 Å.", "DFT ends in this structure both from the starting structure and from a learned potential's guess. Those two relaxations were in r²SCAN, from whose result PBE0 went on.", "Formation energy: −1.877 eV per atom, from bcc Ba (space group Im-3m), fcc Cu (space group Fm-3m), trigonal Te (space group P3_121) and O₂ molecules.", "Magnetism: antiferromagnetic, with no net moment. Spins are opposed in all of the Cu–Cu pairs at 5.22 Å and in half at 5.41 Å. The spins form alternating (1 0 −2) layers, 3.7 Å apart. The moments within atomic spheres, whose radii are about 0.4 of each atom's shortest bond and so grow with it, are Cu ±0.74, O6 ±0.07, O3 ±0.07 μB. r²SCAN searched the magnetic orders from 13 collinear starts, and its best with opposed spins was then relaxed in PBE0, as were parallel spins. In PBE0 it lies 5.5 meV per Cu below them. In r²SCAN itself, the best order with opposed spins lies 10.1 meV per Cu below parallel spins.", "r²SCAN had relaxed the crystal to 14.23 Å³ per atom.", "Band gap (PBE0): 4.30 eV, indirect. The least direct gap is 4.39 eV. That is in the zone of the magnetic cell, which is twice as large as the crystal's primitive cell and folds its bands. On this structure r²SCAN's gap is 1.27 eV, and its least direct gap is 1.32 eV."]}, "run_times": {"this_calculation": ["r²SCAN single point, 3 runs (20 atoms): from 9 s (50 k-points, light settings) to 14 s (32 k-points, spin-polarised) on 4 vCPUs (AMD EPYC), summing to 37 s.", "r²SCAN single point, 30 runs (spin-polarised): from 5 s (20 atoms, 50 k-points, light settings) to 76 s (40 atoms, 96 k-points) on 16 vCPUs (AMD EPYC), summing to 9.7 min.", "r²SCAN relaxation, 3 runs (spin-polarised): from 14 s (20 atoms, 32 k-points, 6 steps) to 2.4 min (40 atoms, 96 k-points, 10 steps) on 16 vCPUs (AMD EPYC), summing to 3.0 min.", "PBE0 single point, 2 runs (40 atoms, 12 k-points, spin-polarised): 55 to 64 s each on 32 vCPUs (AMD EPYC).", "PBEsol+U single point, 4 runs (40 atoms, 6 k-points, spin-polarised): 13 to 15 s each on 4 vCPUs (AMD EPYC), summing to 57 s.", "PBEsol+U search for the lowest filling of the orbitals, 2 runs (40 atoms, 6 k-points, spin-polarised, light settings): 19 to 22 s each on 4 vCPUs (AMD EPYC).", "PBE0 single point, 2 runs (40 atoms, 12 k-points, spin-polarised): 8.7 min each on 32 vCPUs (Intel Xeon).", "PBE0 relaxation, 2 runs (40 atoms, 12 k-points, spin-polarised): 4.2 min (6 steps) and 4.7 min (7 steps) on 32 vCPUs (Intel Xeon).", "r²SCAN single point with band energies, 3 runs (40 atoms, 72 k-points, spin-polarised): from 36 s (bands at 15 k-points) to 2.0 min (bands at 37 k-points) on 16 vCPUs, summing to 3.4 min.", "PBE0 single point with band energies (40 atoms, 12 k-points, bands at 3 k-points, spin-polarised): 91 s on 32 vCPUs (AMD EPYC).", "Together these used 20 vCPU-hours."]}}